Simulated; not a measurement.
{"material": "amorphous SiO₂/largely crystalline HfO₂ with an oxide layer of Tm, at 10.9×10¹⁴ cations/cm²", "family": "thinner and thicker dipole layers between amorphous silica and largely crystalline hafnia", "design": {"dopant": "Tm", "codopant": null, "share": 50, "cations": 12}, "added_cations_1e14_per_cm2": {"Tm": 10.88}, "method": "Learned potentials made this structure. NEP89 quenched the two films, and PET-MAD relaxed them, and then, with every mass set to 25 u, melted the middle of the stack at 5000 K, held it at 3200 K for 4.5 ps, cooled it to 1400 K in 9 ps and then to 100 K, and relaxed it. r²SCAN in our DFT code at 500 eV (PAW, Γ point, dipole correction) then relaxed it for up to 12 steps, towards 0.12 eV/Å. Atoms tagged 0 stayed where the potentials put them, and those tagged 2 moved as one body. The undoped stacks' and crystalline oxides' values were calculated beforehand in our DFT code, with the same PAW files. A threshold shift is the vacuum step of a blank, which is the same stack with a layer of HfO₂, less this stack's. The learned potential is poor for open 4f shells, so it melted Lu in place of Tm, and only the DFT relaxation tells the two apart. There Tm is trivalent, with its 4f electrons held in the core, so their levels are left out of the gap. The blank's layer has as many cations as this one. What HSE06 adds to the blank is taken from a blank with eight. No cell was tested for whether bonds still join the silica to the hafnia.", "check_against_measurements": "At this dose the method failed its check. With La, Al and Y, mean shifts from the blank were 0.37 V off, where predicting no shift gives 0.29, though the three came out in the measured order. From the stack with no layer, which wasn't the check's zero, they were 0.20 V off. The measured values were interpolated or scaled from other doses, and the other elements and quantities are unchecked at this one. No measured shift was compared for Tm.", "limits": "There is no silicon channel, gate metal or fixed charge, and the layer was put at the interface by hand. The potentials have no explicit long-range electrostatics. PET-MAD's energies favour large dipoles more than r²SCAN's do, so it probably exaggerates differences between layers. The slab's free faces can set its gap. The melt's height is fixed by an assumed volume for each oxide, which the added thickness mostly repeats.", "note": "This is one small glass. Its step scatters from glass to glass by 0.6 to 1.2 V, depending on the layer, so only the mean of many is a prediction. A state's shares are as our DFT code divides it among the atoms, and another division would give other shares.", "caution": "Some of these results are doubtful; see the notes after them.", "zero_of_the_shifts": "The blank only adds HfO₂ to HfO₂, which should shift nothing, yet its vacuum step lies 0.41 ± 0.05 V from that of the stack with no layer, for an unknown cause. So the zero of these shifts is unsure by about that much, and those from the blank were mostly more negative than the measured ones. This layer's mean shift is negative from the blank and positive from the stack with no layer, so the calculation doesn't show which way it moves a threshold.", "threshold_shift_of_all_cells_V": {"mean": -0.392, "standard_error": 0.08, "cells": 128, "mean_from_the_stack_with_no_layer": 0.018}, "r2SCAN": {"vacuum_step_hafnia_less_silica_eV": -1.591, "slab_gap_eV": 4.088, "highest_filled_state_shares": {"O": 0.96, "Si": 0.0, "Hf": 0.04, "Tm": 0.0}, "lowest_empty_state_shares": {"O": 0.41, "Si": 0.0, "Hf": 0.57, "Tm": 0.01}, "threshold_shift_V": -0.157, "largest_force_left_eV_per_angstrom": 0.092, "dopants": {"Tm": {"effective_coordination_number": 5.07, "oxygen_bond_angstrom": 2.2, "share_of_its_oxygens_on_Si": 0.64, "share_of_its_oxygens_on_Hf": 0.36}}, "Si_O_Si_bridges": 36, "oxygens_on_one_Si": 24, "O_O_bonds": 0}, "structure_from_the_learned_potentials": {"cell_angstrom": [10.5, 10.5, 30.0], "elements": "O Si O O O Si Si Si Si O O Si O O O O Si O O O O O O Si O Si O O O O O Si O O O O Si O O Si O O Si O Si Si O O O Si Si Si Si O Si Si O Si O O O Si Si O O O O O O O O O O Hf O O O Hf Hf Hf O O O Hf O O O O Hf Hf Hf Hf O Hf Hf O O O O O Hf Hf O O O Hf Hf Hf O O O O O O O Hf O O O O O O O Hf O O Hf Hf Hf O O Hf O O O O Hf O O O O O O Hf Tm Tm O O Tm O O O Tm O O Tm Tm O O O Tm O Tm O Tm Tm O O Tm Tm O O O O", "tags": "100111011111110000011000110101110111101010111000010100011101000001110001222211122121211111112122112221212221222211121112211212122111221122112212111111111111111111111111111111", "positions_angstrom": [[4.409, 1.463, 11.523], [4.524, 10.298, 5.687], [1.972, 4.996, 6.233], [3.307, 0.174, 9.504], [2.519, 5.95, 10.357], [4.523, 2.983, 12.034], [3.104, 3.962, 6.803], [0.251, 2.747, 14.784], [5.209, 8.639, 11.191], [0.407, 8.147, 10.628], [9.522, 3.783, 10.924], [10.353, 8.234, 12.19], [4.772, 3.992, 10.773], [8.181, 2.002, 12.607], [4.598, 0.019, 7.325], [3.506, 0.895, 5.024], [0.924, 6.164, 6.698], [7.426, 4.479, 6.08], [9.435, 8.549, 8.397], [0.686, 2.623, 13.133], [3.875, 9.428, 11.723], [1.912, 10.171, 6.629], [0.801, 6.593, 8.267], [9.848, 1.529, 6.031], [9.218, 7.164, 12.648], [9.749, 4.66, 9.57], [3.828, 8.836, 5.463], [9.753, 9.737, 12.433], [4.62, 3.964, 6.136], [3.159, 3.462, 12.889], [3.347, 6.17, 14.214], [10.306, 7.451, 9.254], [3.237, 8.404, 7.982], [3.607, 7.672, 19.828], [6.325, 8.658, 16.635], [2.997, 0.268, 14.171], [3.274, 0.356, 11.111], [7.57, 10.186, 7.28], [7.08, 3.098, 10.567], [2.565, 8.672, 6.507], [8.657, 0.202, 9.623], [9.697, 3.078, 6.438], [6.982, 7.149, 16.521], [4.954, 7.162, 11.818], [3.392, 0.024, 15.671], [2.15, 1.126, 5.907], [9.974, 0.565, 7.344], [9.91, 5.659, 6.314], [6.497, 2.114, 6.667], [2.231, 4.602, 9.566], [7.138, 0.727, 6.097], [8.168, 3.396, 11.747], [8.919, 4.444, 6.786], [8.658, 4.427, 8.405], [4.135, 9.626, 8.61], [6.159, 4.307, 9.899], [5.254, 8.933, 9.576], [1.61, 3.724, 12.293], [6.092, 4.233, 8.282], [0.706, 4.309, 8.958], [2.488, 2.455, 6.803], [8.942, 10.105, 8.163], [6.124, 3.7, 6.739], [1.508, 7.546, 6.024], [8.492, 1.073, 5.252], [6.789, 5.684, 10.397], [6.711, 8.978, 11.752], [9.49, 6.229, 9.945], [3.309, 4.565, 8.268], [6.03, 0.002, 5.151], [0.724, 1.404, 5.174], [2.045, 3.426, 10.746], [3.697, 2.778, 23.158], [5.447, 3.895, 23.439], [0.2, 5.305, 22.958], [5.44, 5.266, 24.908], [2.15, 10.196, 18.932], [7.157, 8.259, 20.788], [7.417, 4.984, 20.722], [7.2, 1.312, 24.549], [7.197, 0.055, 22.967], [6.004, 4.08, 15.796], [1.946, 0.016, 24.921], [3.461, 1.19, 18.246], [7.194, 8.029, 23.15], [3.968, 4.967, 19.353], [1.797, 8.815, 21.342], [10.197, 3.714, 18.419], [0.105, 7.712, 20.821], [3.528, 9.649, 20.581], [0.355, 3.388, 20.322], [3.787, 3.097, 20.449], [3.685, 5.306, 22.958], [5.382, 4.305, 17.676], [8.95, 3.894, 23.442], [8.944, 5.268, 24.909], [0.022, 1.188, 15.112], [5.427, 4.094, 21.308], [8.952, 0.016, 24.919], [5.447, 0.016, 24.922], [5.444, 9.146, 23.449], [4.128, 6.129, 20.896], [3.694, 0.054, 22.965], [10.316, 8.921, 19.157], [0.199, 2.779, 23.16], [3.69, 6.557, 24.543], [1.947, 3.896, 23.446], [9.114, 0.136, 19.886], [0.199, 0.056, 22.961], [0.193, 8.03, 23.153], [5.451, 2.459, 24.969], [1.939, 7.709, 24.973], [9.05, 3.945, 21.211], [6.012, 6.56, 20.555], [2.099, 3.931, 21.301], [3.698, 1.309, 24.549], [7.251, 4.206, 18.814], [5.382, 9.094, 21.352], [7.865, 4.593, 12.854], [1.95, 2.458, 24.976], [5.445, 7.706, 24.971], [7.647, 1.448, 19.403], [4.942, 2.544, 18.727], [7.192, 6.559, 24.538], [8.554, 6.696, 20.732], [7.19, 5.305, 22.954], [0.721, 10.232, 17.515], [8.945, 9.147, 23.445], [0.199, 1.307, 24.549], [9.338, 3.591, 14.947], [1.812, 0.642, 11.583], [8.454, 2.622, 18.072], [7.201, 2.78, 23.155], [8.94, 7.708, 24.97], [3.635, 1.157, 20.479], [0.594, 6.262, 19.636], [1.943, 9.147, 23.446], [3.692, 8.029, 23.159], [2.217, 0.792, 16.62], [4.635, 9.953, 18.715], [1.944, 5.267, 24.92], [8.948, 2.459, 24.976], [0.216, 6.024, 15.918], [0.193, 6.56, 24.543], [1.907, 7.336, 15.359], [1.694, 4.484, 17.385], [2.206, 2.82, 18.951], [0.427, 8.686, 16.407], [9.344, 5.714, 14.349], [7.461, 6.63, 15.02], [4.654, 0.754, 16.423], [3.64, 3.959, 16.797], [6.456, 0.024, 17.658], [1.128, 5.197, 12.713], [2.459, 6.573, 17.249], [4.02, 4.249, 14.757], [8.083, 0.126, 11.52], [5.657, 6.331, 17.227], [8.221, 6.94, 17.52], [7.435, 1.851, 16.571], [7.084, 6.625, 12.168], [8.989, 9.136, 21.355], [7.271, 2.878, 14.619], [1.197, 8.174, 13.161], [4.169, 7.849, 17.72], [10.231, 7.086, 17.739], [5.503, 3.134, 13.319], [7.474, 9.37, 19.238], [2.764, 6.79, 12.211], [1.022, 0.252, 13.419], [3.305, 8.939, 16.06], [10.374, 1.545, 20.476], [1.467, 3.529, 15.483], [9.616, 0.777, 17.972]]}, "structure_after_r2SCAN": {"cell_angstrom": [10.5, 10.5, 30.0], "elements": "O Si O O O Si Si Si Si O O Si O O O O Si O O O O O O Si O Si O O O O O Si O O O O Si O O Si O O Si O Si Si O O O Si Si Si Si O Si Si O Si O O O Si Si O O O O O O O O O O Hf O O O Hf Hf Hf O O O Hf O O O O Hf Hf Hf Hf O Hf Hf O O O O O Hf Hf O O O Hf Hf Hf O O O O O O O Hf O O O O O O O Hf O O Hf Hf Hf O O Hf O O O O Hf O O O O O O Hf Tm Tm O O Tm O O O Tm O O Tm Tm O O O Tm O Tm O Tm Tm O O Tm Tm O O O O", "tags": "100111011111110000011000110101110111101010111000010100011101000001110001222211122121211111112122112221212221222211121112211212122111221122112212111111111111111111111111111111", "positions_angstrom": [[4.449, 1.481, 11.454], [4.524, 10.298, 5.687], [1.972, 4.996, 6.233], [3.305, 0.158, 9.502], [2.486, 5.925, 10.326], [4.587, 3.005, 11.951], [3.104, 3.962, 6.803], [0.562, 2.936, 14.813], [5.334, 8.695, 11.127], [0.51, 8.234, 10.534], [9.622, 3.777, 10.863], [10.508, 8.382, 12.094], [4.817, 3.993, 10.683], [8.328, 2.102, 12.625], [4.598, 0.019, 7.325], [3.506, 0.895, 5.024], [0.924, 6.164, 6.698], [7.426, 4.479, 6.08], [9.435, 8.549, 8.397], [0.828, 2.647, 13.16], [3.945, 9.407, 11.672], [1.912, 10.171, 6.629], [0.801, 6.593, 8.267], [9.848, 1.529, 6.031], [9.427, 7.27, 12.528], [9.786, 4.686, 9.525], [3.828, 8.836, 5.463], [9.877, 9.85, 12.416], [4.62, 3.964, 6.136], [3.235, 3.559, 12.776], [3.515, 6.285, 13.945], [10.334, 7.475, 9.235], [3.237, 8.404, 7.982], [4.118, 8.152, 19.485], [6.707, 9.017, 16.206], [3.245, 0.554, 13.864], [3.31, 0.358, 11.104], [7.57, 10.186, 7.28], [7.151, 3.082, 10.581], [2.565, 8.672, 6.507], [8.686, 0.209, 9.619], [9.697, 3.078, 6.438], [7.292, 7.483, 16.019], [5.106, 7.202, 11.688], [3.869, 0.407, 15.31], [2.15, 1.126, 5.907], [9.974, 0.565, 7.344], [9.91, 5.659, 6.314], [6.497, 2.114, 6.667], [2.219, 4.582, 9.522], [7.138, 0.727, 6.097], [8.277, 3.461, 11.705], [8.919, 4.444, 6.786], [8.658, 4.427, 8.405], [4.135, 9.626, 8.61], [6.244, 4.315, 9.894], [5.324, 8.978, 9.52], [1.666, 3.761, 12.246], [6.092, 4.233, 8.282], [0.718, 4.305, 8.878], [2.488, 2.455, 6.803], [8.942, 10.105, 8.163], [6.124, 3.7, 6.739], [1.508, 7.546, 6.024], [8.492, 1.073, 5.252], [6.918, 5.628, 10.487], [6.794, 9.08, 11.732], [9.551, 6.246, 9.95], [3.309, 4.565, 8.268], [6.03, 0.002, 5.151], [0.724, 1.404, 5.174], [2.018, 3.419, 10.701], [4.248, 3.344, 22.813], [5.998, 4.461, 23.094], [0.751, 5.871, 22.612], [5.992, 5.832, 24.563], [2.599, 10.8, 18.583], [7.669, 8.787, 20.438], [7.946, 5.508, 20.349], [7.751, 1.878, 24.204], [7.749, 0.621, 22.622], [6.199, 4.456, 15.505], [2.497, 0.582, 24.576], [3.914, 1.81, 17.891], [7.746, 8.595, 22.805], [4.441, 5.416, 19.029], [2.328, 9.337, 20.981], [10.669, 4.177, 18.231], [0.648, 8.273, 20.422], [4.035, 10.163, 20.164], [0.88, 3.789, 20.108], [4.312, 3.559, 20.23], [4.236, 5.872, 22.612], [5.761, 4.717, 17.42], [9.502, 4.46, 23.097], [9.495, 5.834, 24.564], [0.435, 1.386, 15.274], [5.96, 4.643, 20.979], [9.504, 0.582, 24.574], [5.999, 0.582, 24.577], [5.996, 9.712, 23.104], [4.645, 6.616, 20.549], [4.245, 0.62, 22.62], [10.786, 9.456, 18.781], [0.751, 3.345, 22.815], [4.242, 7.123, 24.198], [2.499, 4.462, 23.101], [9.616, 0.707, 19.619], [0.75, 0.622, 22.616], [0.744, 8.596, 22.808], [6.002, 3.025, 24.624], [2.491, 8.275, 24.627], [9.566, 4.482, 20.907], [6.522, 7.085, 20.218], [2.626, 4.49, 21.007], [4.25, 1.875, 24.204], [7.685, 4.742, 18.459], [5.906, 9.634, 20.99], [8.1, 4.65, 12.846], [2.501, 3.024, 24.631], [5.996, 8.272, 24.626], [8.268, 2.132, 19.321], [5.49, 2.987, 18.535], [7.743, 7.125, 24.193], [9.069, 7.222, 20.236], [7.741, 5.871, 22.608], [1.155, 10.78, 17.144], [9.496, 9.713, 23.1], [0.75, 1.874, 24.204], [9.652, 3.767, 15.018], [1.833, 0.616, 11.553], [8.912, 3.145, 17.811], [7.752, 3.346, 22.81], [9.492, 8.275, 24.625], [4.13, 1.644, 20.16], [1.129, 6.856, 19.194], [2.494, 9.713, 23.101], [4.244, 8.596, 22.814], [2.773, 1.222, 16.282], [5.076, 10.463, 18.3], [2.495, 5.833, 24.574], [9.5, 3.025, 24.631], [0.702, 6.388, 15.736], [0.744, 7.127, 24.198], [2.372, 7.696, 15.121], [2.124, 4.962, 17.245], [2.648, 3.289, 18.79], [0.914, 9.163, 16.061], [9.909, 5.803, 14.115], [7.555, 6.914, 14.512], [5.196, 1.172, 15.887], [3.983, 3.988, 16.704], [6.882, 0.388, 17.227], [1.076, 5.19, 12.722], [3.117, 6.886, 16.897], [4.144, 4.364, 14.606], [8.156, 0.234, 11.53], [6.085, 6.715, 16.907], [8.647, 7.294, 16.851], [7.778, 2.243, 16.438], [7.252, 6.722, 12.268], [9.508, 9.637, 21.015], [7.429, 3.114, 14.486], [1.374, 8.308, 13.033], [4.676, 8.287, 17.379], [10.56, 7.626, 17.398], [5.591, 3.193, 13.21], [7.962, 9.912, 18.882], [2.95, 6.965, 12.002], [1.162, 0.323, 13.447], [3.796, 9.324, 15.716], [10.982, 1.949, 20.284], [1.792, 3.818, 15.361], [10.088, 1.345, 17.746]]}, "notes_on_the_results": {"known_limit": "Where our DFT code holds a lanthanide's 4f shell in the core, it uses pslibrary's PAW files with an added f projector. That projector was set by agreement with VASP, so a repeat in VASP isn't wholly independent. "}, "run_times": ["melt and quench of 2 cells with the learned potential PET-MAD, 64 runs (174 atoms): 3,238 to 5,021 s each on 4 vCPUs (AMD EPYC).", "r²SCAN relaxation in our DFT code, 128 runs (174 atoms): 156 to 1,093 s each on 16 vCPUs (AMD EPYC, Intel Xeon).", "HSE06 single point in our DFT code, 4 runs (174 atoms): 609 to 1,750 s each on 16 vCPUs (AMD EPYC, Intel Xeon)."]}